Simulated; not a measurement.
{"material": "amorphous Sn₅₈Zn₂₃In₁₉ oxide", "nominal_atomic_percent": {"In": 7.1, "O": 62.62, "Sn": 21.68, "Zn": 8.6}, "how_its_cells_were_made": "The learned potential PET-MAD-S 1.6 cooled 6 melts of about 100 atoms (starting temperature 3500 to 3800 K) at 76 to 690 K/ps, with its pressure corrected to DFT's, to 45% of their starting temperature, and then to 300 K in a few ps. VASP, in r²SCAN+rVV10 without spin, then relaxed each glass's atoms and volume at 0 K. Springs kept the hot anions from pairing. So fast a quench leaves more disorder than a real glass has, and the composition may really crystallise or unmix.", "cell": "Number 2 of 6. One cell's values scatter about the glass's.", "atoms_in_the_cell": {"In": 6, "O": 62, "Sn": 22, "Zn": 9}, "structure": {"method": "A learned potential's quench, last relaxed in r²SCAN+rVV10 by our DFT code.", "cubic_cell_side_angstrom": 10.814, "positions_angstrom": {"In": [[6.0, 8.22, 8.28], [1.91, 1.43, 0.61], [1.87, 1.06, 4.18], [5.55, 5.72, 3.08], [8.4, 5.19, 1.13], [9.58, 2.66, 10.14]], "O": [[1.55, 6.15, 6.19], [6.36, 3.54, 8.32], [8.51, 4.56, 6.21], [5.14, 8.36, 6.41], [10.04, 0.27, 7.98], [1.56, 4.76, 9.14], [1.79, 10.4, 10.3], [9.77, 7.19, 5.26], [0.81, 2.93, 6.99], [8.53, 9.49, 4.25], [1.35, 7.36, 3.53], [4.31, 9.87, 8.63], [9.42, 6.27, 2.68], [2.32, 8.43, 1.09], [7.93, 9.06, 7.44], [3.15, 1.35, 2.39], [7.03, 9.11, 9.89], [6.53, 6.14, 8.26], [6.46, 4.63, 1.56], [9.97, 9.01, 2.02], [8.74, 1.18, 2.8], [0.68, 2.03, 9.77], [9.84, 6.16, 8.15], [8.24, 1.1, 6.03], [5.15, 7.63, 2.2], [3.48, 6.44, 8.05], [0.67, 10.03, 4.58], [1.71, 8.05, 9.24], [3.56, 1.01, 5.36], [3.19, 5.7, 1.89], [6.0, 1.76, 0.44], [10.08, 9.13, 9.78], [0.66, 6.23, 0.63], [8.26, 3.76, 3.59], [9.77, 3.52, 1.25], [0.25, 8.44, 7.2], [4.77, 7.64, 10.1], [3.44, 1.77, 9.88], [8.44, 4.45, 10.04], [0.51, 1.15, 2.41], [7.7, 7.2, 1.04], [6.91, 0.72, 8.85], [1.93, 3.47, 1.2], [7.24, 6.67, 4.01], [8.81, 0.75, 10.77], [10.78, 4.51, 3.99], [7.09, 9.62, 1.87], [6.15, 0.98, 3.06], [8.87, 2.79, 8.09], [2.65, 8.64, 6.04], [4.72, 5.06, 6.17], [4.21, 4.6, 10.16], [3.92, 6.55, 4.2], [3.65, 3.14, 7.46], [6.07, 2.74, 5.63], [4.85, 3.74, 3.58], [3.57, 9.52, 3.59], [2.05, 0.27, 7.53], [10.59, 1.72, 4.75], [5.81, 0.11, 6.46], [4.69, 10.08, 0.63], [2.38, 3.26, 4.51]], "Sn": [[4.79, 4.86, 8.24], [3.93, 10.18, 6.59], [10.04, 10.53, 3.31], [2.32, 5.12, 0.15], [9.96, 1.84, 6.69], [8.49, 10.24, 9.15], [6.1, 8.32, 0.62], [1.08, 6.44, 8.18], [0.81, 8.1, 5.28], [7.4, 0.74, 1.4], [8.31, 8.04, 2.8], [3.77, 6.89, 6.11], [0.76, 9.86, 8.6], [10.01, 2.81, 3.07], [4.16, 3.16, 5.47], [8.87, 5.49, 4.54], [2.15, 2.2, 8.39], [3.27, 8.99, 10.23], [6.78, 1.82, 7.22], [3.17, 7.68, 2.71], [4.55, 10.81, 2.53], [8.14, 4.84, 8.13]], "Zn": [[6.64, 2.75, 3.78], [1.12, 4.32, 5.57], [0.32, 8.23, 0.53], [7.44, 10.07, 5.75], [5.53, 3.58, 0.28], [5.1, 0.7, 9.78], [3.12, 3.72, 2.68], [9.21, 7.69, 7.12], [0.53, 5.9, 2.54]]}}, "density": {"method": "The volume that VASP's r²SCAN+rVV10 gave after the learned potential's quench.", "known_error": "It was 4% from the measured density (root mean square) in 45 oxide glasses and dense films.", "g_per_cm3": 6.41}, "thermal_conductivity": {"method": "Calculated by the harmonic theory of Allen and Feldman, in r²SCAN+rVV10 without spin, by our plane-wave PAW DFT code. That relaxed the cell's atoms again at its volume, to 0.003 eV/Å, and found its force constants by perturbation theory, at 500 eV and Γ. They were interpolated to 4×4×4 wavevectors, with the long-ranged forces of the Born charges. A mode's diffusivity sums its couplings to the others by the heat flux, and we gave that sum's delta function a Gaussian's standard deviation of 1 meV, which is four spacings of the lower half of the modes. The modes have Bose–Einstein statistics, and the structure is frozen at every temperature. Anharmonicity, the long free paths of sound waves, any electrons' heat and a film's interfaces are left out.", "known_error": "It usually reads low, and it failed its check on films. For about 55 bulk oxide glasses at room temperature, it gave a median 0.8 of the measured value, and 0.65 to 1.1 for eight in ten. About a quarter of those were measured as diffusivities, which we multiplied by our own heat capacities. For 19 oxide and nitride films the median was 0.8 too, but that range was 0.5 to 1.6, and it predicted the changes between one laboratory's films no better than assuming none. In–Zn and In–Ga–Zn oxides read 0.45 to 0.75, and no oxide of Hf or Zr could be checked. Other temperatures are nearly unchecked, and the cold values can be much lower still, as Si₃N₄'s was at 100 K.", "at_300_k_w_per_m_k": 0.832, "along_x_y_and_z_at_300_k_w_per_m_k": [0.847, 0.824, 0.824], "by_temperature_w_per_m_k": {"100 K": 0.464, "150 K": 0.612, "200 K": 0.713, "250 K": 0.783, "300 K": 0.832, "400 K": 0.891, "500 K": 0.923, "600 K": 0.943}}, "dielectric_response": {"method": "Perturbation theory in r²SCAN+rVV10 by our DFT code, on a shifted 2×2×2 mesh, with the ions' part from the harmonic modes at Γ. One soft mode can dominate that part in a cell.", "known_error": "These weren't themselves checked against measurements. In 356 oxide cells both constants were a median 2% above those of a method in VASP, whose static constant erred by about 25% against measured oxides. That one was 1.6 to 1.8 times too high for five of nine films with much La or Zr, and only 0.4 to 0.6 of the four highest measured constants, those of Nb₂O₅, SrTa₂O₆, LaLuO₃ and a bismuth borate.", "electronic_dielectric_constant": 4.27, "static_dielectric_constant": 14.2, "mean_born_charges_e": {"In": 3.36, "O": -2.07, "Sn": 4.02, "Zn": 2.23}}, "notes_on_the_results": {"remarks": ["2 of the 6 melts showed Bragg peaks at first, and ended amorphous only when cooled again, faster."]}, "run_times": ["r²SCAN+rVV10 relaxation, perturbation theory with a field and Allen–Feldman sums in our DFT code (99 atoms): 634 s on 16 vCPUs (AMD EPYC)."]}